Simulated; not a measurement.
{"formula": "CrGe", "space_group": "P2_13", "property": "Raman spectrum", "method": {"name": "harmonic modes at Γ, from force constants by displacements in r²SCAN", "program": "The DFT code, with our own scripts for the modes and their symmetries", "known_error": "In our tests on 8 metals, half of 23 measured Raman lines were met within 2.1%, but three were 13 to 15% off."}, "notes": ["Only a few kinds of bond are examined in naming a mode's motion, so it may also stretch others.", "The lines' areas aren't calculated.", "The magnetic order has less symmetry than the atoms, and the modes are averaged over its domains, so any splitting that it causes is left out.", "Scattering by magnons is left out.", "The k-points can move a metal's low modes far: in our tests a denser mesh raised one by half in one metal, and made a large imaginary one real in another.", "The remaining notes are on the crystal's structure and ground state.", "r²SCAN puts the magnetic metals Cr, Fe and Co too low in energy beside many of their compounds, so one that has been made can seem unstable, most of all where that element is among its competing phases.", "A non-collinear magnetic order, of which none was calculated, may be lower.", "r²SCAN can give a metal moments that are too large, or that the real one lacks, and can choose the wrong order.", "r²SCAN's large moments on Cr made several metals' volumes over 5% too large in our tests."], "caution": "Some of these results are doubtful; see the notes after them.", "values": {"lines_allowed_by_symmetry": 9, "strongest_line_cm-1": null, "strongest_line_percent_of_area": null, "strongest_line_efficiency_1e-9_per_cm_per_sr": null, "total_efficiency_1e-9_per_cm_per_sr": null, "lines": [{"frequency_cm-1": 114, "symmetry": "E", "kinetic_energy_and_motion": "Ge 80%, Cr 20%"}, {"frequency_cm-1": 124, "symmetry": "T", "kinetic_energy_and_motion": "Ge 66%, Cr 34%"}, {"frequency_cm-1": 141, "symmetry": "T", "kinetic_energy_and_motion": "Ge 82%, Cr 18%"}, {"frequency_cm-1": 200, "symmetry": "T", "kinetic_energy_and_motion": "Cr 77%, Ge 23%; stretches Cr–Ge"}, {"frequency_cm-1": 203, "symmetry": "A", "kinetic_energy_and_motion": "Ge 78%, Cr 22%"}, {"frequency_cm-1": 219, "symmetry": "T", "kinetic_energy_and_motion": "Cr 82%, Ge 18%; stretches Cr–Ge"}, {"frequency_cm-1": 220, "symmetry": "E", "kinetic_energy_and_motion": "Cr 80%, Ge 20%; stretches Cr–Ge"}, {"frequency_cm-1": 232, "symmetry": "A", "kinetic_energy_and_motion": "Cr 78%, Ge 22%"}, {"frequency_cm-1": 283, "symmetry": "T", "kinetic_energy_and_motion": "Ge 54%, Cr 46%; stretches Cr–Ge"}], "optical_modes_by_where_symmetry_allows_them": {"Raman": "2A + 2E", "Raman and infrared": "5T"}}, "structure": {"cell": {"a": 4.895}, "sites": [["Cr", "4a", 0.1128, 0.1128, 0.1128], ["Ge", "4a", 0.4039, 0.4039, 0.4039]], "relaxed_in": "r²SCAN", "starting_structure": "a calculated one from the Materials Project"}, "ground_state": {"method": "r²SCAN", "program": "dft", "energy_above_hull_meV_per_atom": 69, "magnetic_order": "antiferromagnetic"}, "notes_on_the_results": {"notes": ["In r²SCAN the crystal has no gap, so any laser would be in resonance.", "A separate calculation of its harmonic spectrum, by frozen waves, found no imaginary mode at its own wavevectors.", "The remaining notes are on the crystal's structure and ground state.", "In its magnetic order, a distortion strains the crystal by up to 0.4% and shifts atoms by up to 0.07 Å, which is averaged out in the structure that is given."]}, "run_times": {"this_property": ["r²SCAN finite-difference Γ-point phonons with their ground state (8 atoms, 686 k-points, spin-polarised): 21 min on 16 vCPUs (AMD EPYC)."]}}